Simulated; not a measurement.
{"formula": "La5SbTe5", "space_group": "C2/m", "property": "electric field gradients and quadrupole couplings", "method": {"name": "r²SCAN+rVV10", "program": "dft", "known_error": "In our tests on 74 crystals, 83 quadrupole couplings of various elements lay typically 10% from the measured ones, and within 25% four times in five, though small ones can be far off."}, "notes": ["The gradients are for atoms at rest. Vzz is the tensor's principal value of largest size. A coupling is the size of eQVzz/h, for the isotope's tabulated quadrupole moment Q (Stone, IAEA, INDC(NDS)-0833, 2021). A site's number counts its element's sites in the structure's order.", "Spin–orbit coupling is left out, which can move the gradients at and beside Sb and Te. In our tests it moved some heavy elements' by next to nothing, and Bi's in Bi₂Se₃ by over half."], "caution": "Some of these results are doubtful; see the notes after them.", "structure": {"cell": {"a": 14.442, "b": 6.462, "c": 9.118, "beta": 108.35}, "sites": [["La", "2a", 0, 0, 0], ["La", "4i", 0.3365, 0, 0.667], ["La", "4i", 0.3375, 0, 0.1703], ["Sb", "2b", 0, 0.5, 0], ["Te", "2d", 0, 0.5, 0.5], ["Te", "4i", 0.1654, 0, 0.3359], ["Te", "4i", 0.167, 0, 0.8315]], "relaxed_in": "r²SCAN+rVV10", "starting_structure": "a calculated one from the Alexandria database"}, "values": {"sites": {"La1": {"Vzz_1e21_V_per_m2": -4.69, "asymmetry": 0.14, "isotope": "139La", "quadrupole_coupling_size_MHz": 23.4, "highest_NQR_line_MHz": 5.0}, "La2": {"Vzz_1e21_V_per_m2": -2.08, "asymmetry": 0.65, "isotope": "139La", "quadrupole_coupling_size_MHz": 10.3, "highest_NQR_line_MHz": 2.12}, "La3": {"Vzz_1e21_V_per_m2": 3.25, "asymmetry": 0.73, "isotope": "139La", "quadrupole_coupling_size_MHz": 16.2, "highest_NQR_line_MHz": 3.28}, "Sb": {"Vzz_1e21_V_per_m2": 2.16, "asymmetry": 0.32, "Vzz_axis": "along b (towards a neighbouring La)", "isotope": "121Sb", "quadrupole_coupling_size_MHz": 28.4, "highest_NQR_line_MHz": 8.34}, "Te1": {"Vzz_1e21_V_per_m2": -3.71, "asymmetry": 0.3}, "Te2": {"Vzz_1e21_V_per_m2": 0.99, "asymmetry": 0.92}, "Te3": {"Vzz_1e21_V_per_m2": -1.82, "asymmetry": 0.12}}}, "ground_state": {"method": "r²SCAN+rVV10", "program": "dft", "energy_above_hull_meV_per_atom": 29, "magnetic_order": "none"}, "notes_on_the_results": {"notes": ["By Löwdin's projections, Sb's p orbital along the axis of Vzz holds 1.29 electrons, and the two across it 1.30 each on average. These counts move charge from anions to cations, so they compare only between sites with like neighbours, and to about 0.03 electron. In our tests an imbalance of under 0.2 electron followed the gradient poorly.", "At La1, La2, La3, Te1, Te2 and Te3, a coarser mesh of k-points may change the gradient by up to a quarter, or by 0.04 × 10²¹ V/m² where it is small.", "Where the asymmetry is near 1, Vzz's sign and axis say little."]}, "run_times": {"this_property": ["r²SCAN+rVV10 single point with electric field gradients, 2 runs (11 atoms): 21 s (240 k-points) and 31 s (480 k-points) on 16 vCPUs (AMD EPYC).", "r²SCAN+rVV10 single point (11 atoms, 240 k-points): 32 s on 16 vCPUs (AMD EPYC).", "Together these used 22 vCPU-minutes."]}}